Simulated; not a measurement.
{"formula": "Cu3N", "space_group": "Pm-3m", "property": "relaxed structure and ground state", "method": {"name": "PBEsol", "program": "VASP 6.6.1", "in_general": "The crystal is relaxed with density functional theory in VASP, a plane-wave PAW code, using PBEsol, a GGA functional, with spin. DFT starts from a learned potential's guess (PET-MAD or PET-OMat) where that lies near the starting structure, and from the starting structure too where the guess goes far. A few collinear magnetic orders are tried wherever a moment survives, and the relaxation keeps the starting symmetry unless such an order lowers it. All this is at 0 K, for perfectly ordered crystals, without zero-point energy, spin–orbit coupling, a Hubbard U or long-range dispersion forces. VASP gives the energies, forces and stresses, and our own optimiser moves the atoms and the cell, with the stress corrected for the finite cutoff."}, "values": {"volume_Å3_per_atom": 13.39, "density_g_per_cm3": 6.34, "formation_energy_eV_per_atom": 0.272, "band_gap_eV": 0.0, "magnetic_order": "none"}, "structure": {"cell": {"a": 3.77}, "sites": [["Cu", "3c", 0, 0.5, 0.5], ["N", "1b", 0.5, 0.5, 0.5]], "relaxed_in": "PBEsol", "starting_structure": "a measured one from the Crystallography Open Database", "before_relaxation": {"space_group": "Pm-3m", "cell": {"a": 3.814}, "sites": [["Cu", "3c", 0, 0.5, 0.5], ["N", "1b", 0.5, 0.5, 0.5]]}}, "measured": ["Measured at an unlisted temperature: a = 3.814 Å (Zachwieja and Jacobs, Journal of the Less-Common Metals 161, 175, 1990; COD 1536894). The relaxed volume is 3.4% smaller."], "notes_on_the_results": {"notes": ["Relaxed Cu₃N: space group Pm-3m, 4 atoms in the primitive cell, 13.39 Å³ per atom, 6.34 g/cm³", "Neighbours: Cu has 2 N at 1.88 Å (180° apart) and 8 Cu at 2.67 Å. N has 6 Cu at 1.88 Å [NCu₆ octahedron].", "Formation energy: 0.272 eV per atom, from fcc Cu (space group Fm-3m) and N₂ molecules.", "Magnetism: no moments survive from a start with parallel spins.", "Band gap (PBEsol): none, or under 0.05 eV, as the valence and conduction bands touch or nearly do. They are at most 0.03 eV apart, and the search goes no further. The density of states at the Fermi level, averaged over about 0.1 eV, is under 0.02 per eV per atom."]}, "run_times": {"this_calculation": ["VASP, PBEsol single point, 2 runs (4 atoms): 8 s (5×5×5 k-mesh, spin-polarised, light settings) and 8 s (500 k-points) on 16 vCPUs (AMD EPYC).", "The learned potential PET-OMat, finite-difference Hessian to precondition DFT's relaxation, 2 runs (4 atoms): 7 s each on 4 vCPUs (Intel Xeon).", "VASP, PBEsol relaxation, 2 runs (4 atoms, 3 steps): 35 s (5×5×5 k-mesh) and 38 s (2,048 k-points) on 16 vCPUs (AMD EPYC).", "VASP, PBEsol single point with band energies (4 atoms, 864 k-points, bands at 382 k-points): 31 s on 16 vCPUs (AMD EPYC).", "Together these used 33 vCPU-minutes."]}}